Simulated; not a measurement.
{"title": "Diffusion of Ca through Re, by vacancies", "series": ["Ca in elemental metals, on the host's site", "Guests in Re, on the host's site"], "method": "Plane-wave PAW DFT in our DFT code, in a neutral periodic cell of the ideal crystal, of fixed size, at 0 K, with no zero-point energy or spin–orbit coupling. The learned potential PET-OMat-S 1.0 proposed starting structures, and gives none of the values. r²SCAN relaxed them with quicker settings: a 2×2×2 k-mesh, a smearing of 0.2 eV, coarser grids, larger cores for a host's late metals, and plane waves that fade out around 390 eV. r²SCAN's energies are single points at those structures, on a 6×6×5 mesh (interpolated from a coarser one) with that cutoff at 450 eV and a search for lower electronic and magnetic states, and are extrapolated from a smearing of 0.1 eV to none. PBEsol, RPBE and optB86b-vdW gave single points on the coarse mesh, with spin only where r²SCAN has moments and with those structures stretched to each one's own lattice, and take r²SCAN's correction for the mesh.", "search": "The potential found 8 forms and tried 64 paths between them. r²SCAN then made 9 relaxations, screened the saddles that could matter by single points, and made 10 climbing-image elastic bands, from bent starts. No saddle's vibrations were calculated. The search allows one vacancy, within 5.0 Å of the guest, and at most one host atom on a wrong site, so it leaves out clusters of vacancies. This is diffusion through the perfect lattice, while in a real film grain boundaries are often much faster.", "definitions": "The migration barrier is the highest saddle of the lowest path found on which the guest can travel without end, over the defect's lowest form. The pair has to travel as a whole, so the vacancy must also get round the guest, or leave it and come back. A binding energy is positive where the two attract. The activation energies are the highest saddle over the lone guest on its site, with and without the cost of making the vacancy, and hold at low temperature while few guests are paired. But where a vacancy costs less than the binding energy, most guests on these sites are paired in equilibrium, so the one with equilibrium vacancies counts from the pair, and equals the migration barrier. Clusters aren't allowed for. A guest that prefers another sort of site has to pay that difference too. A removed host atom joins the host. A relaxation volume is by how much the defect would swell the crystal at a fixed shape (which the bulk modulus also assumes), and directions are on the conventional cell's three axes.", "known_errors": "Against measurements, the main method's activation energies were 7% off on average (0.23 eV, and at worst 32% too low, for Pt in Pt) for self-diffusion in 9 metals, and 6% off on average (0.22 eV, and at worst 17% too high, for Al in Zr) for 14 solutes in Ni, W, Ti and Zr. Differences between guests in one host were off by 0.28 eV, which is 74% of their mean size, and 10 of the 11 over 0.3 eV had the right sign. That misses our mark for the differences. The barrier wasn't checked apart from the other terms. In tests, a final mesh 1.6 times as dense moved 9 barriers by 0.01 eV on average (0.4% of their size, and 0.03 eV at most), and 21 vacancies' formation energies by 0.03 eV on average (1.4% of their size, and 0.13 eV at most). Cells of twice the size moved 14 barriers by 0.09 eV on average (3.0% of their size, and 0.39 eV at most), and 12 vacancies' formation energies by 0.07 eV on average (2.3% of their size, and 0.29 eV at most). VASP in our DFT code's place moved 7 barriers by 0.01 eV on average (0.3% of their size, and 0.02 eV at most), and 4 vacancies' formation energies by 0.01 eV on average (0.3% of their size, and 0.02 eV at most). The search can miss a lower path or form. Of 53 routes that a test searched again, twice as hard and with other potentials, 4 ended with a saddle or a resting form over 0.1 eV lower, and 2 with one that much higher, by up to 23% of the barrier. Binding energies are less sure in proportion. The denser mesh moved 7 of them by 0.03 eV on average (9% of their size, and 0.06 eV at most), and the larger cells moved 10 by 0.04 eV (10%, and 0.14 eV at most).", "doubts": ["Some of these results are doubtful; see the notes after them."], "host": {"name": "Re", "structure": "hexagonal close-packed", "space_group": "P6_3/mmc (194)", "r²SCAN lattice constants, Å": [2.759, 2.759, 4.46], "r²SCAN bulk modulus, GPa": 387, "supercell": "96 sites, at least 11.04 Å from their images"}, "values": {"migration barrier, eV": {"r²SCAN": 1.88, "PBEsol": 1.95, "RPBE": 1.78, "optB86b-vdW": 1.86}, "vacancy's formation energy, eV": {"r²SCAN": 3.25, "PBEsol": 3.49, "RPBE": 3.13, "optB86b-vdW": 3.33}, "activation energy with equilibrium vacancies, eV": {"r²SCAN": 4.0, "PBEsol": 4.34, "RPBE": 3.85, "optB86b-vdW": 4.17}, "binding energy of the lowest pair, eV": {"r²SCAN": 1.13, "PBEsol": 1.11, "RPBE": 1.06, "optB86b-vdW": 1.03}, "activation energy at a fixed concentration of vacancies, eV": {"r²SCAN": 0.75, "PBEsol": 0.84, "RPBE": 0.72, "optB86b-vdW": 0.83}, "r²SCAN binding energy of a pair 4.77 Å apart, partly with the quicker settings, eV": 0.21, "the path's highest hop that moves the guest": {"in which": "the guest moves 1.24 Å", "its top over the lowest pair, eV": {"r²SCAN": 0.04, "PBEsol": 0.01, "RPBE": 0.01, "optB86b-vdW": 0.02}}, "directions": "That barrier is for travel in all three dimensions.", "agreement": "r²SCAN, PBEsol, RPBE and optB86b-vdW put the migration barrier from 1.78 to 1.95 eV, a spread of 9% of r²SCAN's value."}, "rates": {"about": "Each is log₁₀ of a rate in s⁻¹, as ν exp(−E/kT) with that functional's energy. ν is 2.7 THz, the frequency in a sine-shaped well of the limiting hop's r²SCAN height, length and mass. That leaves out the entropy and the number of equivalent hops, which can add two or more decades, and an error of 0.1 eV is 0.75 decades at 400 °C.", "one pair's passages over the highest saddle": {"100 °C": {"r²SCAN": -13.0, "PBEsol": -13.9, "RPBE": -11.6, "optB86b-vdW": -12.7}, "400 °C": {"r²SCAN": -1.6, "PBEsol": -2.2, "RPBE": -0.9, "optB86b-vdW": -1.5}, "800 °C": {"r²SCAN": 3.6, "PBEsol": 3.3, "RPBE": 4.1, "optB86b-vdW": 3.7}}, "one guest atom's, with equilibrium vacancies": {"100 °C": {"r²SCAN": -41.7, "PBEsol": -46.1, "RPBE": -39.6, "optB86b-vdW": -43.8}, "400 °C": {"r²SCAN": -17.5, "PBEsol": -20.0, "RPBE": -16.4, "optB86b-vdW": -18.8}, "800 °C": {"r²SCAN": -6.4, "PBEsol": -7.9, "RPBE": -5.7, "optB86b-vdW": -7.1}}}, "the lowest form, in r²SCAN": {"form": "The guest lies off the sites, 0.81 Å from the nearest. Empty sites: Re (0.8 Å from the guest), Re (2.0 Å from the guest).", "guest's nearest atoms' distances, Å": {"Re": [2.68, 2.68, 2.7, 2.7, 2.94, 2.94, 3.19, 3.19, 3.2, 3.23, 3.35, 3.35]}, "guest's Bader charge, e": 1.15, "guest's Bader volume, Å³": 11.1, "guest's moment, μB": 0.0, "relaxation volume, Å³": 3.4, "atoms around the guest (x y z from it, Å)": "Re 0.64 -0.77 2.49; Re 0.64 -0.77 -2.49; Re 0.61 2.63 0.00; Re 0.65 -2.62 0.00; Re -0.82 1.66 -2.28; Re -0.82 1.66 2.28; Re -2.16 -0.70 -2.24; Re -2.16 -0.70 2.24; Re -2.21 -2.32 0.00; Re -2.13 2.43 0.00; Re 1.93 1.65 -2.19; Re 1.93 1.65 2.19; Re -3.50 0.02 0.00"}, "the highest saddle, in r²SCAN": {"on a hop in which": "an atom of Re moves 2.62 Å", "that atom's nearest atoms' distances, Å": {"Re": [2.46, 2.54, 2.55, 2.56, 2.93, 2.95, 2.95, 3.01]}, "guest's nearest atoms' distances, Å": {"Re": [2.72, 2.72, 2.78, 2.8, 2.87, 2.88, 2.99, 3.03, 3.07, 3.15, 3.15, 3.21, 3.47, 3.47]}, "guest's Bader charge, e": 1.15, "guest's Bader volume, Å³": 10.6, "guest's moment, μB": 0.0, "relaxation volume, Å³": 4.9, "atoms around the guest (x y z from it, Å)": "Re 2.69 0.13 -0.39; Re -1.74 -0.63 1.99; Re 1.23 -2.43 -0.51; Re -0.33 1.97 1.96; Re -1.70 -2.28 -0.40; Re 1.13 2.62 -0.37; Re 1.14 -0.64 -2.69; Re -3.00 0.15 -0.43; Re -1.61 2.58 -0.44; Re -1.60 -0.61 -2.64; Re -0.26 1.72 -2.62; Re 1.96 -1.75 1.84; Re 2.48 1.66 1.77; Re -0.28 -2.96 1.79"}, "path": {"about": "Energies here are r²SCAN's with the quicker settings, over form A, which is the lowest with the final ones. These hops can be repeated without end, and each round advances the guest by 2.23 Å along [0 0 1] on average.", "forms": {"A": {"energy, eV": 0.0, "form": "The guest lies off the sites, 0.81 Å from the nearest. Empty sites: Re (0.8 Å from the guest), Re (2.0 Å from the guest)."}, "B": {"energy, eV": 0.92, "form": "The guest is on a site of Re, 0.08 Å from its centre. Empty site: Re (4.7 Å from the guest)."}, "C": {"energy, eV": 0.06, "form": "The guest lies off the sites, 0.75 Å from the nearest. Empty sites: Re (0.8 Å from the guest), Re (2.0 Å from the guest)."}}, "hops": [{"from": "A", "to": "B", "in which": "an atom of Re moves 2.53 Å", "top, eV": 1.88}, {"from": "B", "to": "C", "in which": "an atom of Re moves 2.62 Å", "top, eV": 1.98}, {"from": "C", "to": "C", "in which": "the guest moves 1.24 Å", "top, eV": 0.08}, {"from": "C", "to": "B", "in which": "an atom of Re moves 2.62 Å", "top, eV": 1.98}, {"from": "B", "to": "A", "in which": "an atom of Re moves 2.53 Å", "top, eV": 1.88}]}, "notes_on_the_results": {"doubts": ["In r²SCAN the guest and a vacancy on the Re sites still attract by 0.21 eV when 4.77 Å apart. If that comes from the cell's size, that site's solution, binding and activation energies are off by up to as much."]}, "run_times": ["r²SCAN relaxation of the perfect supercell, in our DFT code (96 atoms): 49 s on 16 vCPUs (AMD EPYC).", "r²SCAN single points at the full cutoff, on the fine mesh with a search for lower electronic states, and on the coarse mesh, in our DFT code, 2 runs (95 to 96 atoms): 520 to 532 s each on 16 vCPUs (AMD EPYC).", "single points in PBEsol, RPBE, optB86b-vdW, in our DFT code, 2 runs (95 to 96 atoms): 114 to 126 s each on 8 vCPUs (AMD EPYC).", "relaxations of a reference crystal or molecule in each functional, in our DFT code, 4 runs (2 to 4 atoms): 7 to 19 s each on 8 vCPUs (AMD EPYC, Intel Xeon 6975P-C).", "a search for forms and paths with the learned potential PET-OMat-S 1.0, which only proposes structures (95 atoms): 450 s on 8 vCPUs (AMD EPYC).", "a stretch of the search for the lowest path, which is many r²SCAN relaxations and elastic bands, in our DFT code (95 atoms): 143 s on one H100.", "r²SCAN single points at the full cutoff, on the fine mesh with a search for lower electronic states, and on the coarse mesh, in our DFT code, 7 runs (95 to 96 atoms): 34 to 43 s each on one H100.", "single points in PBEsol, RPBE, optB86b-vdW, in our DFT code, 2 runs (95 to 96 atoms): 11 to 39 s each on one H100.", "a search for single sites' forms with the learned potential PET-OMat-S 1.0, which only proposes structures, 2 runs (95 to 96 atoms): 58 to 129 s each on 4 vCPUs (AMD EPYC).", "r²SCAN relaxations of one site, in our DFT code, 2 runs (95 to 96 atoms): 41 to 101 s each on 8 vCPUs (AMD EPYC, AMD EPYC 9755)."]}